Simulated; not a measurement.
{"formula": "NaAg2AsCl6", "space_group": "R3", "property": "electric field gradients and quadrupole couplings", "method": {"name": "r²SCAN+rVV10", "program": "dft", "known_error": "In our tests on 74 crystals, 83 quadrupole couplings of various elements lay typically 10% from the measured ones, and within 25% four times in five, though small ones can be far off."}, "notes": ["The gradients are for atoms at rest. Vzz is the tensor's principal value of largest size. A coupling is the size of eQVzz/h, for the isotope's tabulated quadrupole moment Q (Stone, IAEA, INDC(NDS)-0833, 2021). A site's number counts its element's sites in the structure's order.", "The remaining notes are on the crystal's structure and ground state.", "r²SCAN+rVV10 puts Cu's and Ag's filled d levels too high, so such a compound's gap is typically 1 to 2 eV too narrow, and can close."], "caution": "The crystal's structure or ground state is in some doubt; see the notes after the results.", "structure": {"cell": {"a": 6.798, "c": 17.625}, "sites": [["Na", "3a", 0, 0, 0], ["Ag", "3a", 0, 0, 0.2013], ["Ag", "3a", 0, 0, 0.7286], ["As", "3a", 0, 0, 0.512], ["Cl", "9b", 0.0032, 0.711, 0.5941], ["Cl", "9b", 0.0349, 0.3377, 0.0977]], "relaxed_in": "r²SCAN+rVV10", "starting_structure": "a calculated one from the Alexandria database"}, "values": {"sites": {"Na": {"Vzz_1e21_V_per_m2": 0.125, "asymmetry": 0.0, "isotope": "23Na", "quadrupole_coupling_size_MHz": 0.315, "highest_NQR_line_MHz": 0.157}, "Ag1": {"Vzz_1e21_V_per_m2": 3.21, "asymmetry": 0.0}, "Ag2": {"Vzz_1e21_V_per_m2": 6.86, "asymmetry": 0.0}, "As": {"Vzz_1e21_V_per_m2": -0.53, "asymmetry": 0.0, "isotope": "75As", "quadrupole_coupling_size_MHz": 4.01, "highest_NQR_line_MHz": 2.01}, "Cl1": {"Vzz_1e21_V_per_m2": 13.4, "asymmetry": 0.48, "Vzz_axis": "towards a neighbouring As", "isotope": "35Cl", "quadrupole_coupling_size_MHz": 26.5, "highest_NQR_line_MHz": 13.8}, "Cl2": {"Vzz_1e21_V_per_m2": 9.98, "asymmetry": 0.71, "Vzz_axis": "towards a neighbouring As", "isotope": "35Cl", "quadrupole_coupling_size_MHz": 19.7, "highest_NQR_line_MHz": 10.6}}}, "ground_state": {"method": "r²SCAN+rVV10", "program": "dft", "energy_above_hull_meV_per_atom": 62, "magnetic_order": "none"}, "notes_on_the_results": {"notes": ["By Löwdin's projections, Cl1's p orbital along the axis of Vzz holds 1.64 electrons, and the two across it 1.92 each on average; Cl2's p orbital along the axis of Vzz holds 1.71 electrons, and the two across it 1.91 each on average. These counts move charge from anions to cations, so they compare only between sites with like neighbours, and to about 0.03 electron. In our tests such counts followed large changes of a gradient, but not always those of about 10%.", "The remaining notes are on the crystal's structure and ground state.", "The crystal's relaxation moved far from the starting structure."]}, "run_times": {"this_property": ["r²SCAN+rVV10 single point with electric field gradients (10 atoms, 196 k-points): 38 s on 4 vCPUs (Intel Xeon).", "r²SCAN+rVV10 single point (10 atoms, 196 k-points): 18 s on 4 vCPUs (AMD EPYC).", "Together these used 3.7 vCPU-minutes."]}}